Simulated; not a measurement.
{"formula": "AgCdInS3", "space_group": "Cm", "property": "self-trapping of a carrier as a small polaron", "of": {"carrier": "hole"}, "method": {"name": "r²SCAN+rVV10 supercell at one k-point, searched from several distortions in PBEsol, with the carrier's self-interaction avoided by taking its energy from an orbital of the distorted, neutral cell and its forces from a run with a twentieth of it", "program": "VASP 6.6.1, with our DFT code for the permittivities", "known_error": "In 34 cases in oxides and halides, of which only three were free holes, it agreed with measurement on whether a carrier traps itself."}, "notes": ["A starting distortion around a single atom was calculated for Ag and S, and for no other element.", "Only a few of the crystal's bonds and sites were distorted, so a trap elsewhere isn't ruled out.", "The remaining notes are on the crystal's structure and ground state.", "r²SCAN+rVV10 puts Cu's and Ag's filled d levels too high, so such a compound's gap is typically 0.6 to 1.1 eV too narrow, and can close."], "structure": {"cell": {"a": 13.647, "b": 4.076, "c": 5.87, "beta": 115.59}, "sites": [["Ag", "2a", 0, 0, 0], ["Cd", "2a", 0.3358, 0, 0.3373], ["In", "2a", 0.6627, 0, 0.6511], ["S", "2a", 0.167, 0, 0.9073], ["S", "2a", 0.5004, 0, 0.2547], ["S", "2a", 0.829, 0, 0.5848]], "relaxed_in": "r²SCAN+rVV10", "starting_structure": "a calculated one, made by putting other elements into a structure from the Materials Project or the Crystallography Open Database and relaxing it with the learned potential PET-OMat"}, "values": {"trapping_energy_eV": 0.0}, "ground_state": {"method": "r²SCAN+rVV10", "program": "our DFT code", "energy_above_hull_meV_per_atom": 20, "magnetic_order": "none"}, "notes_on_the_results": {"notes": ["The supercell has 48 atoms, and its images lie 10.0 Å apart. In that cell, at one mean-value k-point, away from Γ, VASP relaxed eight starting distortions with PBEsol, in which none bound the hole, and then the likeliest of them with r²SCAN+rVV10. In r²SCAN+rVV10, at that k-point, the undistorted cell's highest filled orbital is 48% on S and 47% on Ag, counting only what lies within spheres about the atoms.", "No self-trapped hole was found. From the likeliest starting structure it spread too far to count as localised in both functionals, even when the forces that it exerts on the atoms were artificially increased. So the trapping energy is given as 0. A large polaron, wider than the cell, isn't ruled out."]}, "run_times": {"this_property": ["Our DFT code, r²SCAN single point, 2 runs (6 atoms): 6 s (64 k-points) and 18 s (243 k-points) on 4 vCPUs (Intel Xeon).", "Our DFT code, r²SCAN single point with band energies, 2 runs (6 atoms, 144 k-points): 10 s (bands at 10 k-points) and 29 s (bands at 283 k-points) on 4 vCPUs (Intel Xeon).", "Our DFT code, r²SCAN DFPT Γ-point phonons, permittivity and Born charges with their ground state (6 atoms, 243 k-points, further k-points of its own for the field's response): 7 s on one H100 GPU.", "pydefect, finite-size charge corrections, 7 runs: 3 to 4 s each on 4 vCPUs, summing to 22 s."]}}